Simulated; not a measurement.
{"formula": "BaFe4O7", "space_group": "P6_3/m", "property": "relaxed structure and formation energy", "method": {"name": "r²SCAN+U (U = 2.5 eV on Fe)", "program": "dft", "known_error": "On oxides and halides with a U in our tests, it missed measured formation enthalpies by 0.03 eV per atom and volumes by 1% on average. Its competing phases and elements may have used any of our builds. Put on one zero, their energies agreed within 0.13 meV per atom in nine of ten, but about one magnetic run in fifty ended in another state."}, "notes": ["A learned potential took the relaxation's first steps, and DFT finished it. No distortion of lower symmetry was looked for, except any that an order of spins or orbitals brings, so the crystal may be unstable against one.", "The hull is built from a list of measured and predicted phases of these elements, in the same method. Most of those were relaxed by a learned potential and then loosely by DFT, which in a few left the potential's cell as it was.", "The energies of the metals with a U, and of O₂, F₂ and Cl₂, each have a shift that is fitted to measured formation enthalpies.", "A label such as Fe1 counts that element's sites, in the structure's order.", "The formation energy is relative to bcc Ba, Fe's fitted energy and O₂'s fitted energy.", "In our tests on oxides, the gap in r²SCAN with a U missed measured ones by 0.5 eV on average, and was about as often too wide as too narrow.", "r²SCAN+U can choose the wrong magnetic order, or give one to a crystal that really has none."], "structure": {"cell": {"a": 5.163, "c": 13.835}, "sites": [["Ba", "2c", "1/3", "2/3", 0.25], ["Fe", "4e", 0, 0, 0.1156], ["Fe", "4f", "1/3", "2/3", 0.5083], ["O", "2a", 0, 0, 0.25], ["O", "12i", 0.0093, 0.3556, 0.0818]], "relaxed_in": "r²SCAN+U (U = 2.5 eV on Fe)", "before_relaxation": {"source": "a measured one from the Crystallography Open Database", "space_group": "P6_3/m", "cell": {"a": 5.16, "c": 13.811}, "sites": [["Ba", "2c", "1/3", "2/3", 0.25], ["Fe", "4e", 0, 0, 0.1149], ["Fe", "4f", "1/3", "2/3", 0.5089], ["O", "2a", 0, 0, 0.25], ["O", "12i", 0.0058, 0.3435, 0.079]]}}, "values": {"formation_energy_eV_per_atom": -1.986, "energy_above_hull_meV_per_atom": 0, "band_gap_eV": 2.33, "gap_is_direct": false, "least_direct_gap_eV": 2.42, "density_g_per_cm3": 4.91, "volume_Å3_per_atom": 13.31, "magnetic_order": "antiferromagnetic", "kind_of_order_is_decided_in_this_method": true, "net_moment_μB_per_formula_unit": 0.0, "dimensions_of_bonding": 3, "is_polar": false, "nearest_neighbours_Å": {"Fe–O": 1.86, "Ba–O": 2.85}, "neighbours": {"Ba": "9 O (6 at 2.85 and 3 at 2.98 Å)", "Fe1": "4 O (1 at 1.86 and 3 at 1.87 Å) [FeO₄ tetrahedron, angles 104 to 114°]", "Fe2": "6 O (3 at 1.99 and 3 at 2.06 Å) [FeO₆ octahedron, angles 85 to 96°]", "O1": "2 Fe at 1.86 Å (180° apart) and 3 Ba at 2.98 Å", "O2": "3 Fe (1 at 1.87, 1 at 1.99 and 1 at 2.06 Å) and 1 Ba at 2.85 Å"}, "shortest_distances_of_other_pairs_Å": {"Fe–Fe": 2.99, "Ba–Fe": 3.51}, "lowest_mixture_of_other_formulas": [{"formula": "BaFe2O4", "space_group": "Cmc2_1", "share_of_atoms": 0.583, "formation_energy_eV_per_atom": -2.172, "structure_is_from": "the Materials Project"}, {"formula": "Fe2O3", "space_group": "R-3c", "share_of_atoms": 0.417, "formation_energy_eV_per_atom": -1.703, "structure_is_from": "the Materials Project"}], "energy_above_that_mixture_meV_per_atom": -10}, "measured": ["Measured at an unlisted temperature: a = 5.160 Å and c = 13.811 Å (Okamoto et al., Acta Crystallographica B 29, 832, 1973; COD 2107115). The relaxed volume is 0.3% larger. In the measured cell, the relaxed fractional coordinates put every atom within 0.07 Å of its measured place.", "Measured: volume 13.27 Å³/atom (diffraction)."], "notes_on_the_results": {"notes": ["Through its 9 O, Ba shares faces with 2 Fe, edges with 6 Fe, and corners with 6 Ba and 6 Fe. Through its 4 O, Fe1 shares edges with 3 Ba, and corners with 7 Fe (Fe–O–Fe 119 to 180°). Through its 6 O, Fe2 shares a face with 1 Ba, edges with 3 Fe, and corners with 3 Ba and 6 Fe (Fe–O–Fe 119 to 122°).", "Learned potentials relaxed some other structures of this formula and put them higher, and DFT didn't calculate them. The nearest is in space group P6_3mc, and is estimated to lie about 240 meV per atom higher.", "The relaxed crystal is itself among the listed phases, one from the Materials Project, and the Materials Project or the COD lists a sample in its space group.", "Occupations of the d shells' natural orbitals, out of 1 for each spin, with U = 2.5 eV on Fe: Fe1, majority 0.99 × 4, 0.98 and minority 0.23 × 3, 0.14 × 2; Fe2, majority 1.00 × 3, 0.99 × 2 and minority 0.27 × 2, 0.09 × 3.", "The band gap is indirect, from a point near k = (0.33, 0.33, 0.36) to M. The least direct gap lies at a point near k = (0.28, 0.36, 0.14). Here k is in the reciprocal axes of the conventional cell."]}, "run_times": {"relaxation_and_ground_state": ["r²SCAN+U single point, 15 runs (24 atoms): from 9 s (50 k-points, light settings) to 29 s (50 k-points, spin-polarised, light settings) on 4 vCPUs (AMD EPYC), summing to 5.0 min.", "r²SCAN+U single point, 44 runs (spin-polarised): from 6 s (24 atoms, 50 k-points, light settings) to 32 s (48 atoms, 36 k-points, light settings) on 16 vCPUs (AMD EPYC), summing to 9.6 min.", "r²SCAN+U relaxation, 2 runs (24 atoms, 50 k-points, spin-polarised, 5 steps): 13 to 15 s each on 16 vCPUs (AMD EPYC).", "r²SCAN+U single point with band energies, 3 runs (24 atoms, 147 k-points, spin-polarised): from 26 s (bands at 53 k-points) to 32 s (bands at 73 k-points) on 16 vCPUs (AMD EPYC), summing to 89 s.", "Together these used 3.4 vCPU-hours."]}}